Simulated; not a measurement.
{"conductor": "Cu (fcc)", "boundary": "Σ7 (321)[-111] symmetric tilt boundary", "disorientation_deg": 38.2, "guest": "Al", "series": ["The resistance that guests add to the Σ7 (321)[-111] symmetric tilt boundary of Cu (fcc)", "The resistance that Al adds to conductors' grain boundaries"], "method": "Landauer transmission at zero bias between two semi-infinite perfect crystals, from plane-wave PAW DFT in our DFT code, in r²SCAN, PBEsol and LAK (the meta-GGA of Lebeda, Aschebrock and Kümmel), all on one structure. The junction's potential comes from a slab of 99 atoms, with about 15 Å or more of each crystal, k-points that span 38 Å or more, a Gaussian smearing of 0.1 eV and no search for lower electronic states. Each crystal's potential comes from a bulk run of its own. The plane waves fade out smoothly around 450 eV in r²SCAN, 360 eV in PBEsol and 570 eV in LAK. The conductance per area, G, is averaged over the electrons' energies at 300 K, with the atoms at rest, and is summed over 1,635 inequivalent k-points in r²SCAN, which the program refined. With G₁ and G₂ the perfect crystals' ballistic conductances, the specific resistance is 1/G − (1/G₁ + 1/G₂)/2, a formula that takes the arriving electrons' directions to be randomised. 1 fΩ m² is 10⁻¹⁵ Ω m². Those sizes and methods are of the cell with 4.18 guests per nm². The clean boundary has the same cutoffs, in its own repeat.", "structure_found_by": "The clean boundary is flat, ordered and at 0 K. 1,609 trials on interatomic potentials, ranked by the learned potential PET-MAD, proposed its forms. r²SCAN relaxed the best in a periodic bicrystal, whose boundaries are about 12 Å apart, and this is the lowest that ended soundly, or the simplest that ties with it. It was then set between two perfect crystals at r²SCAN's lattice, which were held at the offset of that bicrystal's grains, and r²SCAN relaxed the 18 Å between them again, in a slab with about 7 Å or more of each. At 1.05 guests per nm², a learned potential proposed the guest's sites, r²SCAN relaxed 7 of them, and the lowest sound one was taken. Each denser cell starts from that site in a smaller repeat, with no new search, so it needn't be the lowest form at its coverage, and whether it would form wasn't calculated. Every cell was relaxed as a bicrystal with guests at one of its two boundaries, whose grains could part and slide, and then between perfect crystals as the clean one was. The guests are an ordered array, and not a random one. The dilute guest had no moment over 0.1 μB, so no cell has spin.", "tests": "On 15 ordered grain boundaries in 11 conductors, 25 Å of each crystal in the slab changed the resistance by at most 0.5%. Relaxing a region about 10 Å thicker around each of those boundaries changed its resistance by at most 2%. As a second code, SIESTA with TBtrans repeated 200 of our smaller ordered boundaries in PBEsol, on the same structures and by the same formula. Of those, 95 had a guest, and 183 were drawn at random. It gave no result on 2 more. Our DFT code's whole resistance differed from SIESTA's by a median 1.3%, and by at most 20%. In seven null tests, in which the guest was the host's own atom in a shaken supercell, the resistance came within 1.5% of the clean boundary's, and our margin for a real change is twice that. Without the refined run, what the guests add in the main method moved by a median 0.2% of the clean boundary's resistance, and by at most 3%, in 51 cells of 19 cases. A null test at copper's coherent twin was then 3.6% off, so without that run the margin is 7% at a boundary that reflects under a tenth.", "lab_check": "We found no usable measurement of what a known amount of an impurity adds to a boundary's resistance. On elemental metals' clean boundaries this method missed its lab check, as in earlier studies, since real polycrystals resisted up to several times as much.", "the_dilute_site": {"about": "In r²SCAN, PBEsol and RPBE, on r²SCAN's structures, scaled to each method's lattice, at a fixed length and at 0 K. A negative energy favours the boundary over the guest's lowest site in the bulk. In 20 tests, twice the area moved such an energy by about 0.04 eV on average (3 to 6% of the mean size), and by 0.2 eV at most. The lab check above isn't of these energies.", "sort": "in place of Cu", "distance_from_the_boundary's_plane_A": 0.71, "segregation_energy_eV": {"r²SCAN": -0.13, "PBEsol": -0.18, "RPBE": -0.07}}, "by_coverage": [{"guests_per_nm2": 1.05, "guests'_spacing_along_their_rows_and_between_those_A": [9.1, 10.4], "doubts": ["Some of these results are doubtful; see the notes after them."], "results": {"r²SCAN": {"specific_resistance_fOhm_m2": 0.152, "conductance_per_fOhm_m2": 0.9753, "perfect_crystal's_ballistic_conductance_per_fOhm_m2": 1.14, "percent_of_channels_reflected": 14.8, "program's_estimate_of_the_k_sum's_error_in_the_conductance_percent": 0.4}, "PBEsol": {"specific_resistance_fOhm_m2": 0.148, "conductance_per_fOhm_m2": 0.9795, "perfect_crystal's_ballistic_conductance_per_fOhm_m2": 1.15, "percent_of_channels_reflected": 14.5, "program's_estimate_of_the_k_sum's_error_in_the_conductance_percent": 0.4}, "LAK": {"specific_resistance_fOhm_m2": 0.161, "conductance_per_fOhm_m2": 0.9653, "perfect_crystal's_ballistic_conductance_per_fOhm_m2": 1.14, "percent_of_channels_reflected": 15.5, "program's_estimate_of_the_k_sum's_error_in_the_conductance_percent": 0.5}}, "clean_boundary's_specific_resistance_fOhm_m2": {"r²SCAN": 0.157, "PBEsol": 0.155, "LAK": 0.162}, "added_resistance_fOhm_m2": {"r²SCAN": -0.005, "PBEsol": -0.007, "LAK": -0.002}, "added_as_percent_of_the_clean": {"r²SCAN": -3, "PBEsol": -5, "LAK": -1}, "agreement": "The change is within our margin of 3% in some of the methods.", "in_r²SCAN": {"guest's_neighbours_within_1.25_times_its_shortest_bonds_A": {"Cu": [2.49, 2.57, 2.58, 2.59, 2.6, 2.61, 2.64, 2.68, 2.75, 2.82, 2.89, 2.89, 3.09]}, "widening_over_the_clean_boundary_A": 0.01, "grains'_slide_from_the_start_A": 0.03, "largest_change_in_a_distance_under_3.5_A_from_the_start_A": 0.03, "guest's_Bader_charge_e": 1.52}, "notes_on_the_results": {"doubts": ["In r²SCAN and PBEsol and LAK this cell or the clean one lacks the second, refined self-consistent run, so their difference is less sure."]}}, {"guests_per_nm2": 4.18, "guests'_spacing_along_their_rows_and_between_those_A": [4.4, 5.5], "doubts": ["Some of these results are doubtful; see the notes after them."], "results": {"r²SCAN": {"specific_resistance_fOhm_m2": 0.202, "conductance_per_fOhm_m2": 0.9295, "perfect_crystal's_ballistic_conductance_per_fOhm_m2": 1.14, "percent_of_channels_reflected": 18.7, "program's_estimate_of_the_k_sum's_error_in_the_conductance_percent": 0.4}, "PBEsol": {"specific_resistance_fOhm_m2": 0.19, "conductance_per_fOhm_m2": 0.9405, "perfect_crystal's_ballistic_conductance_per_fOhm_m2": 1.15, "percent_of_channels_reflected": 17.9, "program's_estimate_of_the_k_sum's_error_in_the_conductance_percent": 0.4}, "LAK": {"specific_resistance_fOhm_m2": 0.222, "conductance_per_fOhm_m2": 0.9111, "perfect_crystal's_ballistic_conductance_per_fOhm_m2": 1.14, "percent_of_channels_reflected": 20.2, "program's_estimate_of_the_k_sum's_error_in_the_conductance_percent": 0.5}}, "clean_boundary's_specific_resistance_fOhm_m2": {"r²SCAN": 0.157, "PBEsol": 0.155, "LAK": 0.162}, "added_resistance_fOhm_m2": {"r²SCAN": 0.045, "PBEsol": 0.035, "LAK": 0.06}, "added_as_percent_of_the_clean": {"r²SCAN": 29, "PBEsol": 22, "LAK": 37}, "agreement": "All 3 methods with a value have it raise the resistance, by 22% to 37%.", "in_r²SCAN": {"guest's_neighbours_within_1.25_times_its_shortest_bonds_A": {"Cu": [2.49, 2.58, 2.59, 2.59, 2.6, 2.62, 2.65, 2.67, 2.68, 2.94, 3.04, 3.05, 3.06]}, "widening_over_the_clean_boundary_A": 0.06, "grains'_slide_from_the_start_A": 0.28, "largest_change_in_a_distance_under_3.5_A_from_the_start_A": 0.21, "guest's_Bader_charge_e": 1.52}, "notes_on_the_results": {"doubts": ["In r²SCAN and PBEsol and LAK this cell or the clean one lacks the second, refined self-consistent run, so their difference is less sure."]}}], "the_boundary": {"about": "In r²SCAN, for the clean boundary in the periodic bicrystal. A bond joins atoms within 3.05 Å. An atom is disturbed if its neighbours lie, as a root mean square, over a tenth of the shortest bond from their places in either grain.", "lattice_constants_A": [3.576, 3.576, 3.576], "energy_J_m2": 0.951, "excess_volume_A3_per_A2": 0.25, "repeat's_area_A2": 23.9, "the_boundary's_plane_is": "no mirror or glide plane", "disturbed_atoms_per_nm2": 41.8, "net_bonds_missing_per_nm2": 16.7, "shortest_distances_A": {"bicrystal": {"Cu–Cu": 2.31}, "bulk": {"Cu–Cu": 2.53}}}, "structure_at_4.18_guests_per_nm2": {"guest's_place_among_the_atoms_between_counted_from_0": 16, "repeat_in_the_plane_A": [[4.1288, 3.8621, 0.0], [-2.0644, 3.8621, 0.0]], "lower_crystal": {"fills_the_heights_below_A": 3.212, "vectors_A": [[-2.0644, 3.8621, 0.0], [-4.1288, -3.8621, 0.0], [0.0, -2.4828, 0.4778]], "atoms_A": [["Cu", -0.843, 3.985, 6.318]]}, "atoms_between_A": [["Cu", 1.22, 3.437, 3.45], ["Cu", -0.846, 4.813, 3.931], ["Cu", -0.849, 2.329, 4.409], ["Cu", 3.279, 3.716, 4.884], ["Cu", 1.214, 5.094, 5.374], ["Cu", 1.212, 2.61, 5.837], ["Cu", -0.85, 3.981, 6.315], ["Cu", 3.268, 5.367, 6.815], ["Cu", 1.214, 6.769, 7.273], ["Cu", 1.214, 4.259, 7.771], ["Cu", 1.2, 1.761, 8.204], ["Cu", -0.851, 3.144, 8.719], ["Cu", 3.24, 4.578, 9.279], ["Cu", 1.212, 5.973, 9.6], ["Cu", 1.197, 3.347, 10.149], ["Cu", -0.876, 4.773, 10.549], ["Al", -0.681, 2.414, 11.671], ["Cu", 3.271, 3.69, 11.739], ["Cu", 1.255, 5.099, 11.771], ["Cu", -0.94, 4.754, 12.935], ["Cu", 1.098, 3.324, 13.337], ["Cu", 1.099, 5.983, 13.916], ["Cu", 3.138, 4.593, 14.179], ["Cu", -0.963, 3.151, 14.781], ["Cu", 1.081, 1.759, 15.287], ["Cu", 1.103, 4.259, 15.712], ["Cu", 1.097, 6.775, 16.223], ["Cu", 3.15, 5.366, 16.671], ["Cu", -0.966, 3.982, 17.18], ["Cu", 1.094, 2.61, 17.65], ["Cu", 1.095, 5.094, 18.112], ["Cu", 3.158, 3.717, 18.61], ["Cu", -0.971, 2.327, 19.082], ["Cu", -0.968, 4.814, 19.562], ["Cu", 1.095, 3.436, 20.039], ["Cu", 1.095, 5.914, 20.511], ["Cu", 3.161, 4.535, 21.001]], "upper_crystal": {"fills_the_heights_above_A": 21.235, "vectors_A": [[2.0644, -3.8621, 0.0], [4.1288, 3.8621, 0.0], [0.0, 2.4828, 0.4778]], "atoms_A": [["Cu", 3.161, 3.706, 18.607]]}}, "run_times": ["r²SCAN relaxation between two leads, in our DFT code (67 atoms): 10 s on one H200.", "r²SCAN relaxation of a bicrystal and its third vector, in our DFT code, 2 runs (200 atoms): 148 to 150 s each on 32 vCPUs (Intel Xeon).", "r²SCAN relaxation between two leads, in our DFT code, 2 runs (67 to 268 atoms): 147 to 472 s each on 32 vCPUs (AMD EPYC, AMD EPYC 9755).", "r²SCAN transmission in our DFT code, 2 runs (99 to 396 atoms): 106 to 637 s each on one H100.", "PBEsol transmission in our DFT code (396 atoms): 734 s on one H100.", "LAK transmission in our DFT code, 2 runs (99 to 396 atoms): 151 to 833 s each on one H100.", "PBEsol transmission in our DFT code, 2 runs (99 atoms): 2,897 to 5,433 s each on 32 vCPUs (AMD EPYC, Intel Xeon).", "r²SCAN relaxation of a bicrystal and its third vector, in our DFT code, 2 runs (50 atoms): 52 to 54 s each on 16 vCPUs (AMD EPYC, Intel Xeon 6975P-C).", "r²SCAN transmission in our DFT code (99 atoms): 1,575 s on 32 vCPUs (Intel Xeon).", "LAK transmission in our DFT code (99 atoms): 3,345 s on 32 vCPUs (Intel Xeon)."]}